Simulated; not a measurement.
{"formula": "Ba2CeNbO6", "space_group": "I4/m", "property": "relaxed structure and formation energy", "method": {"name": "r²SCAN+U (U = 1 eV on Ce)", "program": "dft", "known_error": "On oxides and halides of Ce and uranium in our tests, it missed measured formation enthalpies by 0.04 eV per atom on average."}, "notes": ["A learned potential took the relaxation's first steps, and DFT finished it. No distortion of lower symmetry was looked for, except any that an order of spins or orbitals brings, so the crystal may be unstable against one.", "The hull is built from a list of measured and predicted phases of these elements, in the same method. Most of those were relaxed by a learned potential and then loosely by DFT, which in a few left the potential's cell as it was.", "The energies of the metals with a U, and of O₂, F₂ and Cl₂, each have a shift that is fitted to measured formation enthalpies.", "A label such as O1 counts that element's sites, in the structure's order.", "The formation energy is relative to bcc Ba, Ce's fitted energy, bcc Nb and O₂'s fitted energy.", "The electrons with a U may settle in several states, and this is the lowest that a search found in this cell. The moment on Ce is the spin alone, without the orbital moment, which opposes the spin and is usually larger.", "In our tests on UO₂, CeO₂ and CeF₃, the gap in r²SCAN+U was about 1 to 3 eV too narrow (against the measured gaps in Chen and Kaltsoyannis, J. Phys. Chem. C 126, 11426, 2022; Lukens et al., Chemical Science, 2023; and Itoh et al., Journal of Luminescence, 2009).", "r²SCAN+U can choose the wrong magnetic order, or give one to a crystal that really has none."], "caution": "Some of these results are doubtful; see the notes after them.", "structure": {"cell": {"a": 6.054, "c": 8.714}, "sites": [["Ba", "4d", 0, 0.5, 0.25], ["Ce", "2a", 0, 0, 0], ["Nb", "2b", 0, 0, 0.5], ["O", "4e", 0, 0, 0.2699], ["O", "8h", 0.2226, 0.3201, 0]], "relaxed_in": "r²SCAN+U (U = 1 eV on Ce)", "before_relaxation": {"source": "a guess, made by putting other elements into another crystal's structure, and relaxing or resizing it with learned potentials", "space_group": "I4/m", "cell": {"a": 6.095, "c": 8.687}, "sites": [["Ba", "4d", 0, 0.5, 0.25], ["Ce", "2a", 0, 0, 0], ["Nb", "2b", 0, 0, 0.5], ["O", "4e", 0, 0, 0.2671], ["O", "8h", 0.2209, 0.3178, 0]]}}, "values": {"formation_energy_eV_per_atom": -3.405, "energy_above_hull_meV_per_atom": 0, "band_gap_eV": 0.49, "gap_is_direct": true, "least_direct_gap_eV": 0.49, "density_g_per_cm3": 6.28, "volume_Å3_per_atom": 15.97, "magnetic_order": "ferromagnetic", "kind_of_order_is_decided_in_this_method": false, "net_moment_μB_per_formula_unit": 1.0, "dimensions_of_bonding": 3, "is_polar": false, "nearest_neighbours_Å": {"Nb–O": 2.0, "Ce–O": 2.35, "Ba–O": 2.78}, "neighbours": {"Ba": "12 O (4 at 2.78, 4 at 3.03 and 4 at 3.36 Å) [distorted BaO₁₂ cuboctahedron]", "Ce": "6 O (2 at 2.35 and 4 at 2.36 Å) [CeO₆ octahedron]", "Nb": "6 O at 2.00 Å [NbO₆ octahedron]", "O1": "1 Nb at 2.00 Å, 1 Ce at 2.35 Å and 4 Ba at 3.03 Å", "O2": "1 Nb at 2.00 Å, 1 Ce at 2.36 Å and 4 Ba (2 at 2.78 and 2 at 3.36 Å)"}, "shortest_distances_of_other_pairs_Å": {"Ba–Ce": 3.73, "Ba–Nb": 3.73}, "lowest_mixture_of_other_formulas": [{"formula": "Ba4Nb2O9", "space_group": "P6_3/m", "share_of_atoms": 0.75, "formation_energy_eV_per_atom": -3.234, "structure_is_from": "the Materials Project"}, {"formula": "Ce2O3", "space_group": "Ia-3", "share_of_atoms": 0.25, "formation_energy_eV_per_atom": -3.795, "structure_is_from": "the Materials Project"}], "energy_above_that_mixture_meV_per_atom": -30}, "notes_on_the_results": {"notes": ["The lowest orders that were compared lie within 1 meV per magnetic atom of each other, so in this method the crystal would order only below about 10 K, if at all, unless other pairs of spins couple more strongly.", "Through its 12 O, Ba shares faces with 6 Ba, 4 Ce and 4 Nb, and corners with 12 Ba. Through its 6 O, Ce shares faces with 8 Ba, and corners with 6 Nb. Through its 6 O, Nb shares faces with 8 Ba, and corners with 6 Ce.", "Another structure of this formula, one from the Materials Project in space group C2/m, lies 1 meV per atom below the crystal, which counts as a tie, and has nearly the same volume.", "The relaxed crystal is itself among the listed phases, one built by analogy with a form of Ba₂GdNbO₆.", "The magnetic order is undecided, since the lowest states are too close to rank with confidence.", "Occupations of the f shells' natural orbitals, out of 1 for each spin, with U = 1 eV on Ce: Ce, majority 0.99, 0.04 × 3, 0.01 × 3 and minority 0.03 × 3, 0.01 × 3, 0.00.", "The band gap is direct, at the zone-boundary point k = (0.5, 0.5, 0). Both edges of the gap belong to the majority spin. The valence bands are as high at Γ, to within 0.01 eV. Here k is in the reciprocal axes of the conventional cell."]}, "run_times": {"relaxation_and_ground_state": ["The learned potential PET-MAD, first guess at the structure, which DFT may not use (10 atoms): 14 s on 4 vCPUs (AMD EPYC).", "r²SCAN+U single point, 10 runs: from 13 s (10 atoms, 3×3×3 k-mesh, spin-polarised, light settings) to 90 s (10 atoms, 6×6×6 k-mesh, spin-polarised) on 4 vCPUs (Intel Xeon), summing to 8.1 min.", "r²SCAN+U single point, 2 runs (20 atoms, spin-polarised): 26 s (108 k-points) and 38 s (32 k-points, light settings) on 16 vCPUs.", "r²SCAN+U search for the lowest filling of the orbitals, 2 runs (10 atoms, 16 k-points, spin-polarised, light settings): 13 to 19 s each on 4 vCPUs (Intel Xeon).", "r²SCAN+U relaxation (10 atoms, 6×6×6 k-mesh, spin-polarised, 6 steps): 66 s on 16 vCPUs (Intel Xeon).", "r²SCAN+U single point with band energies, 2 runs (10 atoms, 6×6×6 k-mesh, spin-polarised): 13 s (bands at 48 k-points) and 21 s (bands at 129 k-points) on 16 vCPUs (Intel Xeon).", "Together these used 79 vCPU-minutes."]}}